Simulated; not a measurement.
{"material": "amorphous Ta₆₈Si₁₃Ti₁₃Ga₆ oxide", "family": "optical oxide films and glasses", "design": {"base": "Ta", "second": "Si", "second_percent": 13, "third": "Ti", "third_percent": 13, "fourth": "Ga", "fourth_percent": 6}, "nominal_atomic_percent": {"Ga": 1.81, "O": 69.79, "Si": 3.93, "Ta": 20.54, "Ti": 3.93}, "method": "One cell of this glass, which learned potentials quenched from the melt and DFT then relaxed. One cell's values scatter about the glass's. Springs kept the hot anions from pairing. So fast a quench leaves more disorder than a real glass has, and the composition may really crystallise or unmix. VASP then calculated the cells in r²SCAN+rVV10 at one k-point, without spin. A cell counts as relaxed if no force is over 0.15 eV/Å. A learned potential proposes how the ions follow a strain or a field, and directions in which it slides are pinned. That can leave one cell's modulus a fifth too high. The moduli are Voigt's averages, an upper bound. Neighbours are counted within 1.32 times the cation's usual distance to its three nearest anions, and their means are over the cations. The mean bond length averages each kind of bond's median. The formation energy is from the elements' crystals and molecules, whose runs had their own cutoff and k-meshes, with no correction. The electrons' responses are plain r²SCAN's. The spectrum is of independent electrons on a finer mesh, with the empty bands raised by HSE06's shift. Tauc's line is fitted where α is 30,000 to 200,000 per cm, and no gap is given where it ends well below the cells' lowest transitions. The index is at 633 nm, from ε∞ in a finite field, with that spectrum's dispersion.", "check_against_measurements": {"summary": "Against measurements on dense films and bulk glasses of oxides and oxynitrides, this method's mean error, and its root-mean-square error in a change, were: density 1% low and 5% (45 cases); Young's modulus 18% low and 21% (29 cases); index 1% high and 3% (34 cases); dielectric constant κ 3% low and 37% (76 cases); Tauc gap 13% low and 23% (31 cases, and 1 with no value). Over amorphous materials of all sorts, they were 1% high and 2% for 50 bond lengths, and 1% high and 13% for 53 coordination numbers. No formation energy or thermal conductivity was compared.", "properties": {"density": {"bar": "met", "least_change_taken_as_resolved": "12%"}, "Young's modulus": {"bar": "missed, with an error in a change of 21% (23% among films), against a bar of 11% and 64% for predicting no change", "least_change_taken_as_resolved": "26%"}, "refractive index": {"bar": "missed, with an error in a change of 4.1% among films, against a bar of 3.5% and 19% for predicting no change", "least_change_taken_as_resolved": "7%"}, "dielectric constant κ": {"bar": "missed, with an error in a change of 37% (45% among films), against a bar of 15% and 90% for predicting no change", "least_change_taken_as_resolved": "57%"}, "Tauc gap": {"bar": "missed, with an error in a change of 23%, against a bar of 9% and 39% for predicting no change", "least_change_taken_as_resolved": "26%"}, "mean bond length": {"bar": "missed, with an error in a change of 2.7% among films, against a bar of 2% and 22% for predicting no change", "least_change_taken_as_resolved": "4%"}, "mean coordination number": {"bar": "missed, with an error in a change of 13% (15% among films), against a bar of 10% and 69% for predicting no change", "least_change_taken_as_resolved": "17%"}}}, "atoms_in_the_cell": {"Ga": 2, "O": 72, "Si": 3, "Ta": 22, "Ti": 4}, "density_g_per_cm3": 6.257, "youngs_modulus_gpa": 77.287, "mean_coordination": 5.258, "mean_bond_length_angstrom": 1.915, "formation_energy_ev_per_atom": -2.986, "bulk_modulus_gpa": 48.757, "shear_modulus_gpa": 31.27, "failures": [], "structure_from_the_learned_potential": {"cubic_cell_side_angstrom": 11.398, "positions_angstrom": {"Ga": [[7.595, 8.149, 10.62], [2.045, 9.91, 0.567]], "O": [[2.196, 4.229, 8.013], [0.014, 1.326, 1.532], [2.886, 8.886, 4.347], [6.422, 1.327, 10.703], [1.808, 10.655, 2.276], [9.972, 6.894, 4.783], [0.222, 2.138, 6.861], [4.656, 11.21, 4.261], [5.391, 4.583, 1.78], [4.206, 3.063, 10.919], [9.701, 4.251, 11.346], [11.026, 3.749, 9.088], [6.49, 1.11, 6.233], [7.765, 4.298, 9.364], [5.169, 4.304, 8.322], [6.988, 3.81, 6.7], [1.887, 3.256, 0.994], [5.051, 10.944, 0.74], [0.603, 10.406, 10.957], [9.341, 8.145, 7.7], [1.689, 0.433, 8.706], [10.519, 10.476, 8.512], [2.799, 6.676, 9.012], [8.268, 5.939, 6.888], [4.606, 10.524, 6.884], [6.347, 1.38, 2.729], [2.24, 9.548, 7.767], [6.204, 7.135, 2.912], [0.244, 8.137, 6.404], [8.086, 9.74, 9.798], [3.47, 9.172, 10.992], [0.896, 8.208, 9.427], [8.907, 2.0, 2.379], [8.112, 5.672, 1.428], [4.98, 2.725, 4.748], [1.5, 8.104, 0.852], [9.14, 1.572, 10.544], [5.301, 6.563, 7.463], [9.11, 2.558, 7.943], [9.199, 7.51, 11.237], [2.593, 0.562, 0.214], [2.703, 1.069, 6.19], [9.802, 11.267, 3.103], [0.243, 6.001, 11.064], [2.468, 1.583, 3.542], [3.977, 4.46, 6.096], [4.444, 1.86, 7.78], [11.177, 2.058, 3.966], [7.885, 0.351, 8.509], [7.297, 10.71, 4.097], [0.242, 6.097, 7.769], [8.777, 2.525, 5.277], [4.281, 8.852, 2.004], [5.589, 8.737, 5.047], [9.25, 11.201, 6.425], [10.68, 6.237, 2.32], [2.668, 6.561, 6.454], [6.09, 8.51, 0.115], [10.324, 4.72, 6.233], [1.538, 3.69, 5.43], [3.02, 4.285, 3.021], [3.09, 5.728, 0.239], [7.19, 9.655, 6.863], [3.992, 6.379, 4.146], [0.096, 8.492, 3.446], [4.047, 1.975, 1.672], [4.191, 0.18, 9.558], [7.697, 4.864, 4.122], [7.91, 10.993, 0.867], [7.135, 6.894, 9.379], [0.815, 11.135, 4.996], [1.095, 6.142, 4.196]], "Si": [[4.807, 9.339, 0.526], [11.172, 6.922, 3.682], [10.355, 1.366, 2.767]], "Ta": [[4.623, 1.457, 3.472], [3.7, 4.124, 1.018], [1.773, 6.964, 10.852], [0.491, 3.989, 7.442], [0.795, 10.239, 9.157], [4.661, 8.003, 3.643], [10.171, 6.772, 6.676], [3.386, 0.224, 7.767], [1.665, 7.704, 7.584], [6.819, 5.587, 8.161], [7.946, 0.297, 2.582], [1.15, 1.702, 5.282], [9.849, 5.988, 0.647], [1.374, 9.784, 3.869], [5.218, 3.071, 6.644], [4.565, 1.116, 11.101], [1.875, 1.54, 1.65], [6.052, 10.492, 5.595], [9.286, 3.276, 9.749], [2.636, 5.094, 4.606], [8.339, 1.367, 6.741], [8.707, 9.956, 7.942]], "Ti": [[7.861, 0.29, 10.465], [6.809, 5.472, 2.6], [3.788, 5.554, 7.779], [8.509, 4.288, 5.595]]}}, "structure_relaxed_by_dft": {"cubic_cell_side_angstrom": 11.377, "positions_angstrom": {"Ga": [[7.583, 8.135, 10.602], [2.0, 9.901, 0.585]], "O": [[2.221, 4.222, 8.013], [11.349, 1.341, 1.491], [2.865, 8.867, 4.34], [6.397, 1.325, 10.666], [1.776, 10.657, 2.297], [9.973, 6.837, 4.771], [0.22, 2.118, 6.866], [4.643, 11.191, 4.25], [5.397, 4.561, 1.756], [4.169, 3.054, 10.876], [9.701, 4.221, 11.346], [11.033, 3.735, 9.098], [6.454, 1.138, 6.252], [7.766, 4.273, 9.358], [5.177, 4.274, 8.322], [6.995, 3.808, 6.691], [1.86, 3.279, 1.003], [5.004, 10.921, 0.746], [0.543, 10.396, 10.954], [9.355, 8.143, 7.686], [1.664, 0.476, 8.715], [10.481, 10.519, 8.506], [2.829, 6.682, 8.993], [8.298, 5.916, 6.889], [4.595, 10.502, 6.887], [6.307, 1.378, 2.677], [2.244, 9.587, 7.755], [6.204, 7.15, 2.885], [0.285, 8.128, 6.369], [8.064, 9.732, 9.773], [3.415, 9.139, 10.954], [0.926, 8.223, 9.4], [8.862, 2.018, 2.375], [8.11, 5.685, 1.431], [4.992, 2.714, 4.737], [1.476, 8.091, 0.873], [9.142, 1.535, 10.533], [5.313, 6.512, 7.407], [9.123, 2.557, 7.924], [9.198, 7.492, 11.195], [2.554, 0.57, 0.207], [2.716, 1.078, 6.17], [9.783, 11.258, 3.09], [0.265, 6.007, 11.007], [2.452, 1.58, 3.538], [3.99, 4.422, 6.09], [4.41, 1.856, 7.809], [11.164, 2.072, 3.939], [7.866, 0.363, 8.482], [7.279, 10.737, 4.119], [0.287, 6.105, 7.762], [8.762, 2.522, 5.248], [4.232, 8.818, 1.98], [5.58, 8.72, 5.033], [9.232, 11.177, 6.391], [10.696, 6.187, 2.303], [2.679, 6.528, 6.442], [6.049, 8.496, 0.082], [10.343, 4.706, 6.248], [1.534, 3.678, 5.436], [3.056, 4.245, 3.037], [3.092, 5.735, 0.264], [7.166, 9.628, 6.858], [4.007, 6.359, 4.148], [0.072, 8.47, 3.434], [4.011, 1.974, 1.649], [4.166, 0.13, 9.549], [7.665, 4.865, 4.118], [7.874, 10.947, 0.858], [7.127, 6.875, 9.355], [0.789, 11.114, 5.029], [1.13, 6.128, 4.182]], "Si": [[4.762, 9.316, 0.508], [11.174, 6.886, 3.666], [10.317, 1.387, 2.749]], "Ta": [[4.592, 1.463, 3.456], [3.687, 4.11, 1.019], [1.803, 6.979, 10.829], [0.503, 3.977, 7.442], [0.771, 10.247, 9.153], [4.645, 7.99, 3.626], [10.187, 6.759, 6.665], [3.349, 0.216, 7.772], [1.703, 7.709, 7.566], [6.831, 5.556, 8.139], [7.914, 0.303, 2.571], [1.141, 1.694, 5.279], [9.867, 5.971, 0.625], [1.339, 9.762, 3.886], [5.231, 3.016, 6.644], [4.54, 1.116, 11.072], [1.834, 1.55, 1.649], [6.018, 10.471, 5.598], [9.287, 3.246, 9.744], [2.663, 5.068, 4.622], [8.325, 1.37, 6.732], [8.694, 9.938, 7.914]], "Ti": [[7.838, 0.278, 10.448], [6.798, 5.475, 2.578], [3.799, 5.512, 7.775], [8.509, 4.284, 5.569]]}}, "run_times": ["melt and quench on the learned potential PET-MAD-S 1.6 (with VASP's single points, to correct its pressure), 6 runs (99 to 103 atoms): 4,525 to 6,183 s each on 4 vCPUs (AMD EPYC, Intel Xeon).", "r²SCAN+rVV10 relaxation in VASP, 6 runs (99 to 103 atoms): 1,113 to 4,307 s each on 16 vCPUs (AMD EPYC, Intel Xeon).", "r²SCAN response to a field in VASP, 4 runs (99 to 100 atoms): 1,209 to 3,255 s each on 16 vCPUs (AMD EPYC, Intel Xeon).", "r²SCAN response to a field in VASP (again, by damped steps, as the Born charges had missed their sum rule), 3 runs (99 to 100 atoms): 1,756 to 2,871 s each on 16 vCPUs (AMD EPYC, Intel Xeon).", "r²SCAN+rVV10 force constants in VASP, 4 runs (99 to 100 atoms): 1,026 to 1,586 s each on 16 vCPUs (AMD EPYC, Intel Xeon).", "r²SCAN+rVV10 elastic constants in VASP, 6 runs (99 to 103 atoms): 1,699 to 2,711 s each on 16 vCPUs (AMD EPYC, Intel Xeon).", "HSE06 levels in VASP, 4 runs (99 to 100 atoms): 226 to 337 s each on 16 vCPUs (AMD EPYC, Intel Xeon).", "r²SCAN optical spectrum in VASP, 4 runs (99 to 100 atoms): 489 to 1,766 s each on 16 vCPUs (AMD EPYC, Intel Xeon)."]}